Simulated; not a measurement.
{"material": "GaN with Zn on 8.33% of the cation sites and Hf on 8.33% of the cation sites, as a (0001) film at -2% biaxial strain", "series": ["GaN with 4 X on cation sites and 4 Hf on cation sites, in a cell of 48 formula units, as a film at -2% strain: the element X changes", "GaN with 4 Zn on cation sites and 4 X on cation sites, in a cell of 48 formula units, as a film at -2% strain: the element X changes", "GaN with 4 Zn on cation sites and 4 Hf on cation sites, in a cell of 48 formula units, as a film: the strain changes", "GaN with n Zn on cation sites and n Hf on cation sites, in a cell of 48 formula units, as a film at -2% strain: the number n changes"], "method": "Plane-wave PAW DFT in our DFT code, with static nuclei, in a neutral periodic cell of 48 formula units, Ga40Zn4Hf4N48. Structures were searched with the learned potential PET-MAD, which also proposed the steps, and relaxed on r²SCAN+rVV10's forces at the k-point (¼, ¼, ¼). Values in r²SCAN, PBEsol and LDA are each relaxed again in that functional, on its own lattice, and HSE06's are single points on the r²SCAN+rVV10 structures. Energies, gaps and charges are taken on four k-points that include Γ, after a search for lower electronic states, which also tries spin in the main method, and in the others if the gap is narrow. A gap is between the last filled and the first empty level there, a defect's included. The smooth cutoff is centred at 570 eV, or 510 eV in HSE06. The film is a bulk cell with no surfaces, whose plane is held at this strain from the same composition's stress-free wurtzite phase (positive is tensile). Its height is free. The cations are in one fixed quasi-random arrangement. Coordinations are Hoppe's effective ones, with their weighted bond lengths. The layered structure is the wurtzite's own cell, relaxed with each column's mean buckling held at zero, so it needn't be a minimum. Two cells' levels are lined up by the mean electrostatic potential at their N atoms. There is no vibrational, surface or interface energy.", "known_errors": ["The checks against measurements give mean differences, for r²SCAN+rVV10 unless another method is named. Our marks were set beforehand. A value's is in brackets, and changes between compositions or stresses have to be within 50% of their size, with 80% going the right way.", "The lattice constant a, against AlScN and GaScN films: 0.8% off on 13 values (mark 1%); the changes are 31% off; 9 of 9 go the right way. This met our marks.", "The ratio c/a, against AlScN, AlBN, GaScN and ZnMgO films: 0.9% off on 20 values (mark 1.5%); the changes are 33% off; 12 of 12 go the right way. This met our marks.", "The HSE06 gap, against AlScN, AlBN, AlYN and ZnMgO films: 12% off on 13 values (mark 10%); the changes are 39% off; 7 of 8 go the right way. This missed our marks.", "The dopant's share past which rock salt is lower than wurtzite, against where it first appears in films: 33% off on 4 values (mark 25%). This missed our marks. It's 49% against 35 to 40% in AlScN, 37% against 58% in ZnMgO, and 19% against 30% in AlCrN.", "Other dopants weren't checked, nor the effects of vacancies or strain.", "VASP's r²SCAN+rVV10 differs by 1% on 7 energies (of 339 meV per formula unit on average).", "In undoped crystals, on 33 energies (of 350 meV per formula unit on average), the differences from the RPA are 3% for r²SCAN+rVV10, 5% for r²SCAN, 9% for PBEsol, 6% for LDA and 4% for HSE06.", "A doped cell's stress-free phases are searched twice, the second time harder. So a lower form may remain.", "Another quasi-random arrangement of the dopants changed 36 energies between phases by 5% on average, and 27 meV per formula unit at most."], "energy_over_the_wurtzite_phase_meV_per_formula_unit": {"layered hexagonal (held flat)": {"r²SCAN+rVV10": 558.0, "r²SCAN": 543.8, "PBEsol": 528.9, "LDA": 559.2, "HSE06": 555.1, "methods_agree_on_the_sign": "yes"}}, "lowest_of_these": {"r²SCAN+rVV10": "wurtzite", "r²SCAN": "wurtzite", "PBEsol": "wurtzite", "LDA": "wurtzite", "HSE06": "wurtzite"}, "changes": {"from": "GaN with Zn on 8.33% of the cation sites and Hf on 8.33% of the cation sites, as a (0001) film at 0% biaxial strain", "the layered hexagonal (held flat) phase's energy over the wurtzite phase's, in meV per formula unit": {"r²SCAN+rVV10": 106.9, "r²SCAN": 97.1, "PBEsol": 100.6, "LDA": 108.9, "HSE06": 100.1, "methods_agree_on_the_sign": "yes"}, "the wurtzite phase's gap, in eV": {"r²SCAN+rVV10": 0.01, "r²SCAN": 0.02, "PBEsol": 0.01, "LDA": -0.01, "HSE06": 0.02, "methods_agree_on_the_sign": "too close to tell"}, "the wurtzite phase's last filled and first empty levels, in eV": {"HSE06": [0.09, 0.11]}}, "phases": {"wurtzite": {"search": "PET-MAD relaxed 17 starts, of which 17 kept this phase, and r²SCAN+rVV10 refined 1.", "r²SCAN+rVV10": {"a_A": 3.156, "c_A": 5.258, "c_over_a": 1.666, "mean_u": 0.3734, "least_and_most_buckling_of_a_column_A": [0.56, 0.71], "volume_per_cation_site_A3": 22.67, "by_element": {"Ga": {"coordination": 4.0, "bond_A": 1.93, "bader_charge_e": 1.67}, "Zn": {"coordination": 4.0, "bond_A": 2.009, "bader_charge_e": 1.12}, "Hf": {"coordination": 4.0, "bond_A": 2.024, "bader_charge_e": 2.31}, "N": {"coordination": 4.0, "bond_A": 1.943, "bader_charge_e": -1.68}}, "mean_stress_in_the_plane_GPa": -8.5}, "r²SCAN": {"a_A": 3.163, "c_A": 5.269}, "PBEsol": {"a_A": 3.159, "c_A": 5.268}, "LDA": {"a_A": 3.129, "c_A": 5.223}, "gap_eV": {"r²SCAN+rVV10": 2.04, "r²SCAN": 2.05, "PBEsol": 1.59, "LDA": 1.78, "HSE06": 2.93}}, "layered hexagonal (held flat)": {"r²SCAN+rVV10": {"a_A": 3.156, "c_A": 5.237, "c_over_a": 1.66, "mean_u": 0.5, "least_and_most_buckling_of_a_column_A": [0.0, 0.0], "volume_per_cation_site_A3": 22.58, "by_element": {"Ga": {"coordination": 3.1, "bond_A": 1.827, "bader_charge_e": 1.68}, "Zn": {"coordination": 3.0, "bond_A": 1.877, "bader_charge_e": 1.1}, "Hf": {"coordination": 3.9, "bond_A": 2.004, "bader_charge_e": 2.36}, "N": {"coordination": 3.1, "bond_A": 1.842, "bader_charge_e": -1.69}}, "mean_stress_in_the_plane_GPa": -27.9}, "r²SCAN": {"a_A": 3.163, "c_A": 5.324}, "PBEsol": {"a_A": 3.159, "c_A": 5.29}, "LDA": {"a_A": 3.129, "c_A": 5.224}, "gap_eV": {"r²SCAN+rVV10": 1.99, "r²SCAN": 1.98, "PBEsol": 1.52, "LDA": 1.72, "HSE06": 2.8}, "last_filled_and_first_empty_levels'_shifts_from_the_wurtzite_phase_eV": {"HSE06": [0.07, -0.06]}}}, "r²SCAN+rVV10_structure_of_the_wurtzite_phase": {"cell_A": [[9.467, 0.0, 0.0], [0.0, 10.931, 0.0], [0.0, 0.0, 10.517]], "fractional_positions": {"Ga": "0.9983 0.9996 0.9974; 0.1666 0.2471 0.9983; 0.0021 0.1624 0.2508; 0.1660 0.4094 0.2497; 0.0010 0.9990 0.5012; 0.1665 0.2435 0.5022; 0.0003 0.1653 0.7496; 0.1661 0.4138 0.7524; 0.0029 0.5015 0.9946; 0.1625 0.7540 0.9931; 0.0006 0.6712 0.2536; 0.1645 0.9238 0.2516; 0.9987 0.5008 0.5074; 0.1627 0.7582 0.5052; 0.0014 0.6678 0.7487; 0.1674 0.9184 0.7492; 0.3344 0.0000 0.9967; 0.5015 0.2474 0.9977; 0.3327 0.1661 0.2505; 0.4995 0.4058 0.2494; 0.5015 0.2422 0.5025; 0.3349 0.1649 0.7492; 0.3334 0.4956 0.9956; 0.4993 0.7549 0.9879; 0.4997 0.9281 0.2532; 0.5014 0.7589 0.5087; 0.4987 0.9192 0.7495; 0.8316 0.2451 0.9930; 0.6658 0.1605 0.2511; 0.6673 0.9988 0.5011; 0.8337 0.2453 0.5057; 0.6644 0.1656 0.7499; 0.8327 0.4158 0.7519; 0.6633 0.4989 0.9893; 0.8358 0.7536 0.9924; 0.8352 0.9228 0.2516; 0.6704 0.4984 0.5106; 0.8361 0.7527 0.5062; 0.6663 0.6678 0.7488; 0.8337 0.9181 0.7503", "Zn": "0.3328 0.0016 0.5026; 0.5001 0.4126 0.7533; 0.3321 0.6687 0.7566; 0.6669 0.9999 0.9992", "Hf": "0.3280 0.6702 0.2380; 0.3350 0.4984 0.5034; 0.8361 0.4126 0.2485; 0.6680 0.6733 0.2504", "N": "0.9994 0.0014 0.1841; 0.1644 0.2476 0.1849; 0.9987 0.1658 0.4360; 0.1581 0.4132 0.4350; 0.9995 0.0012 0.6854; 0.1658 0.2487 0.6869; 0.0004 0.1662 0.9352; 0.1656 0.4141 0.9382; 0.0080 0.5051 0.1839; 0.1545 0.7587 0.1819; 0.9996 0.6649 0.4379; 0.1608 0.9164 0.4326; 0.0000 0.4992 0.6903; 0.1614 0.7537 0.6861; 0.9999 0.6657 0.9347; 0.1655 0.9188 0.9362; 0.3316 0.0013 0.1848; 0.5021 0.2444 0.1856; 0.3330 0.1742 0.4320; 0.5121 0.4124 0.4343; 0.3320 0.0000 0.6918; 0.4999 0.2435 0.6833; 0.3329 0.1674 0.9370; 0.4985 0.4148 0.9446; 0.3333 0.4898 0.1901; 0.5005 0.7618 0.1796; 0.3333 0.6750 0.4340; 0.5056 0.9158 0.4344; 0.3266 0.4977 0.6901; 0.5040 0.7525 0.6885; 0.3305 0.6650 0.9550; 0.4952 0.9167 0.9328; 0.6685 0.9986 0.1913; 0.8340 0.2413 0.1823; 0.6699 0.1657 0.4363; 0.8350 0.4150 0.4425; 0.6685 0.9997 0.6854; 0.8339 0.2500 0.6887; 0.6660 0.1711 0.9325; 0.8349 0.4167 0.9408; 0.6608 0.4991 0.1825; 0.8413 0.7551 0.1823; 0.6676 0.6655 0.4439; 0.8346 0.9154 0.4370; 0.6720 0.5022 0.6903; 0.8344 0.7505 0.6884; 0.6675 0.6673 0.9382; 0.8388 0.9153 0.9328"}}, "run_times": ["one phase's search with PET-MAD, and its r²SCAN+rVV10 relaxations in our DFT code, 2 runs (96 atoms): 149 to 224 s each on 4 vCPUs (AMD EPYC).", "one phase's r²SCAN+rVV10 relaxations in our DFT code as a clamped film, with starts and steps from PET-MAD (96 atoms): 164 s on 8 vCPUs (Intel Xeon).", "one route's r²SCAN+rVV10 relaxations and elastic bands in our DFT code, with starts and steps from PET-MAD (96 atoms): 1,027 s on 8 vCPUs (AMD EPYC 9755).", "r²SCAN+rVV10 single points in our DFT code, with a search for lower electronic states and Bader charges (96 atoms): 720 s on 8 vCPUs (AMD EPYC 9755).", "the phases, bands and saddle relaxed again in r²SCAN, in our DFT code, with steps from PET-MAD (96 atoms): 1,149 s on 8 vCPUs (AMD EPYC 9755).", "r²SCAN single points in our DFT code, with a search for lower electronic states (96 atoms): 321 s on 8 vCPUs (AMD EPYC 9755).", "the phases, bands and saddle relaxed again in PBEsol, in our DFT code, with steps from PET-MAD (96 atoms): 505 s on 8 vCPUs (AMD EPYC 9755).", "PBEsol single points in our DFT code, with a search for lower electronic states (96 atoms): 109 s on 8 vCPUs (AMD EPYC 9755).", "the phases, bands and saddle relaxed again in LDA, in our DFT code, with steps from PET-MAD (96 atoms): 682 s on 8 vCPUs (AMD EPYC 9755).", "LDA single points in our DFT code, with a search for lower electronic states (96 atoms): 75 s on 8 vCPUs (AMD EPYC 9755).", "HSE06 single points in our DFT code, with a search for lower electronic states (96 atoms): 34 s on one H100."]}